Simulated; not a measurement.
{"formula": "RbFe2Te3", "space_group": "Cmcm", "property": "infrared spectrum", "method": {"name": "r²SCAN+rVV10, from the harmonic vibrations at Γ and the Born charges, with those charges from Berry phases, and with the electronic permittivity in PBEsol+U (U = 3.5 eV on Fe)", "program": "dft", "known_error": "In our tests of r²SCAN on 200 measured infrared and Raman lines of 41 crystals, half of the frequencies were within 1.6% and nine in ten within 7%, soft ones worst, but no intensity was compared with a measurement; none of those tests was on a magnet."}, "notes": ["By symmetry, the optical modes are 5Ag + 6B1g + 3B2g + 4B3g, seen in Raman spectra alone; 4B1u + 5B2u + 4B3u, seen in infrared spectra alone; and 2Au, seen in neither.", "Only a few kinds of bond are examined in naming a mode's motion, so it may also stretch others.", "The magnetic order has less symmetry than the atoms, and the modes are averaged over its domains, so any splitting that it causes is left out.", "The lines are at their harmonic, transverse frequencies. Stability away from Γ wasn't calculated. Intensities are areas, averaged over directions and for a mole of the formula as it's written. A relative one has the largest as 100, and is null where symmetry forbids the line. Brackets give the direction of the field that is absorbed. Only the main shares of the kinetic energy are given.", "The values leave out spin–orbit coupling.", "The remaining notes are on the crystal's structure and ground state.", "r²SCAN's large moments can open a gap in a chalcogenide or pnictide of Fe, Co or Ni that is really a metal, as FeSe is, though a real gap may also be over twice as wide.", "r²SCAN+rVV10 can choose the wrong magnetic order, or give one to a crystal that really has none."], "caution": "Some of these results are doubtful; see the notes after them.", "structure": {"cell": {"a": 9.967, "b": 12.558, "c": 6.022}, "sites": [["Rb", "4c", 0, 0.1577, 0.25], ["Fe", "8e", 0.3636, 0, 0], ["Te", "4c", 0, 0.6305, 0.25], ["Te", "8g", 0.2223, 0.881, 0.25]], "relaxed_in": "r²SCAN+rVV10", "starting_structure": "a calculated one from the Materials Project"}, "values": {"infrared_active_lines": 13, "strongest_line_cm-1": 205, "its_intensity_km_per_mol": 292, "total_intensity_km_per_mol": 521, "highest_polar_longitudinal_frequency_cm-1": 255, "lines": [{"frequency_cm-1": 21, "symmetry": "B1g", "relative_intensity": null, "raman_active": true, "kinetic_energy": "Te 90%"}, {"frequency_cm-1": 39, "symmetry": "Ag", "relative_intensity": null, "raman_active": true, "kinetic_energy": "Rb 72%, Te 28%"}, {"frequency_cm-1": 41, "symmetry": "B2u (∥ b)", "relative_intensity": 7, "raman_active": false, "kinetic_energy": "Rb 52%, Te 39%"}, {"frequency_cm-1": 48, "symmetry": "B2u (∥ b)", "relative_intensity": 3, "raman_active": false, "kinetic_energy": "Te 66%, Rb 33%"}, {"frequency_cm-1": 52, "symmetry": "B3u (∥ a)", "relative_intensity": 5, "raman_active": false, "kinetic_energy": "Te 57%, Rb 34%"}, {"frequency_cm-1": 56, "symmetry": "B1g", "relative_intensity": null, "raman_active": true, "kinetic_energy": "Rb 94%"}, {"frequency_cm-1": 56, "symmetry": "B2g", "relative_intensity": null, "raman_active": true, "kinetic_energy": "Te 83%, Fe 17%"}, {"frequency_cm-1": 59, "symmetry": "B1u (∥ c)", "relative_intensity": 3, "raman_active": false, "kinetic_energy": "Te 57%, Fe 22%, Rb 21%"}, {"frequency_cm-1": 62, "symmetry": "B3g", "relative_intensity": null, "raman_active": true, "kinetic_energy": "Rb 81%, Te 16%"}, {"frequency_cm-1": 62, "symmetry": "Ag", "relative_intensity": null, "raman_active": true, "kinetic_energy": "Te 72%, Rb 28%"}, {"frequency_cm-1": 66, "symmetry": "B3u (∥ a)", "relative_intensity": 5, "raman_active": false, "kinetic_energy": "Rb 51%, Te 49%"}, {"frequency_cm-1": 68, "symmetry": "B1g", "relative_intensity": null, "raman_active": true, "kinetic_energy": "Te 84%"}, {"frequency_cm-1": 73, "symmetry": "B1u (∥ c)", "relative_intensity": 3, "raman_active": false, "kinetic_energy": "Rb 64%, Te 26%"}, {"frequency_cm-1": 80, "symmetry": "B3g", "relative_intensity": null, "raman_active": true, "kinetic_energy": "Te 67%, Rb 17%, Fe 16%"}, {"frequency_cm-1": 80, "symmetry": "Ag", "relative_intensity": null, "raman_active": true, "kinetic_energy": "Te 76%, Fe 24%"}, {"frequency_cm-1": 89, "symmetry": "Au", "relative_intensity": null, "raman_active": false, "kinetic_energy": "Te 82%, Fe 18%"}, {"frequency_cm-1": 96, "symmetry": "B1g", "relative_intensity": null, "raman_active": true, "kinetic_energy": "Te 81%, Fe 18%"}, {"frequency_cm-1": 101, "symmetry": "B2u (∥ b)", "relative_intensity": 0, "raman_active": false, "kinetic_energy": "Te 77%, Fe 23%"}, {"frequency_cm-1": 128, "symmetry": "B3g", "relative_intensity": null, "raman_active": true, "kinetic_energy": "Te 97%"}, {"frequency_cm-1": 133, "symmetry": "B3u (∥ a)", "relative_intensity": 9, "raman_active": false, "kinetic_energy": "Te 98%"}, {"frequency_cm-1": 151, "symmetry": "Ag", "relative_intensity": null, "raman_active": true, "kinetic_energy": "Te 100%"}, {"frequency_cm-1": 191, "symmetry": "Au", "relative_intensity": null, "raman_active": false, "kinetic_energy": "Fe 82%, Te 18%", "motion": "stretches Fe–Te"}, {"frequency_cm-1": 196, "symmetry": "B2g", "relative_intensity": null, "raman_active": true, "kinetic_energy": "Fe 100%", "motion": "stretches Fe–Te"}, {"frequency_cm-1": 205, "symmetry": "B1u (∥ c)", "relative_intensity": 100, "raman_active": false, "kinetic_energy": "Fe 78%, Te 22%", "motion": "stretches Fe–Te"}, {"frequency_cm-1": 208, "symmetry": "B1u (∥ c)", "relative_intensity": 10, "raman_active": false, "kinetic_energy": "Fe 72%, Te 28%", "motion": "stretches Fe–Te"}, {"frequency_cm-1": 215, "symmetry": "B3g", "relative_intensity": null, "raman_active": true, "kinetic_energy": "Fe 81%, Te 19%", "motion": "stretches Fe–Te"}, {"frequency_cm-1": 220, "symmetry": "B2g", "relative_intensity": null, "raman_active": true, "kinetic_energy": "Fe 83%, Te 17%", "motion": "stretches Fe–Te"}, {"frequency_cm-1": 223, "symmetry": "B3u (∥ a)", "relative_intensity": 15, "raman_active": false, "kinetic_energy": "Fe 69%, Te 31%", "motion": "stretches Fe–Te"}, {"frequency_cm-1": 228, "symmetry": "B1g", "relative_intensity": null, "raman_active": true, "kinetic_energy": "Fe 82%, Te 18%", "motion": "stretches Fe–Te"}, {"frequency_cm-1": 245, "symmetry": "B2u (∥ b)", "relative_intensity": 3, "raman_active": false, "kinetic_energy": "Fe 76%, Te 24%", "motion": "stretches Fe–Te"}, {"frequency_cm-1": 249, "symmetry": "Ag", "relative_intensity": null, "raman_active": true, "kinetic_energy": "Fe 75%, Te 25%", "motion": "stretches Fe–Te"}, {"frequency_cm-1": 253, "symmetry": "B2u (∥ b)", "relative_intensity": 14, "raman_active": false, "kinetic_energy": "Fe 73%, Te 27%", "motion": "stretches Fe–Te"}, {"frequency_cm-1": 256, "symmetry": "B1g", "relative_intensity": null, "raman_active": true, "kinetic_energy": "Fe 78%, Te 22%", "motion": "stretches Fe–Te"}]}, "ground_state": {"method": "r²SCAN+rVV10", "program": "dft", "energy_above_hull_meV_per_atom": 0, "magnetic_order": "antiferromagnetic"}, "notes_on_the_results": {"notes": ["HSE06 gave no electronic permittivity. The response to a field didn't converge with the k-points of our usual mesh, and no finer one was run. So PBEsol stood in for HSE06, with a U of 3.5 eV on Fe. In our tests PBEsol+U's value was 8 to 34% above HSE06's in seven magnets, and 81% in one with a narrow gap, so it doesn't compare well with another crystal's in HSE06.", "The Born charges, as means over directions and each element's atoms, are 1.43 for Rb, 1.22 for Fe and −1.29 for Te. A line's dipole needn't follow from the mean Born charges, since their principal values run from 0.40 to 2.63 for Fe and from −2.42 to 0.22 for Te."]}, "run_times": {"this_property": ["r²SCAN+rVV10 finite-difference Γ-point phonons with their ground state (24 atoms, 36 k-points, spin-polarised): 16 min on 16 vCPUs (Intel Xeon).", "r²SCAN+rVV10 single point with Berry-phase polarisation, 23 runs (24 atoms, 90 k-points, spin-polarised): 87 s to 6.9 min each on 16 vCPUs, summing to 71 min.", "HSE06 single point (24 atoms, 12 k-points, spin-polarised): 83 s on 16 vCPUs (AMD EPYC).", "HSE06 DFPT permittivity and Born charges with their ground state (24 atoms, 12 k-points, spin-polarised): 5.0 h on 32 vCPUs (Intel Xeon).", "PBEsol+U single point (24 atoms, 12 k-points, spin-polarised): 14 s on 4 vCPUs (AMD EPYC).", "PBEsol+U single point (24 atoms, 48 k-points, spin-polarised): 28 s on 16 vCPUs (AMD EPYC).", "PBEsol+U single point with band energies, 2 runs (24 atoms, 48 k-points, spin-polarised): 48 s (bands at 58 k-points) and 1.7 min (bands at 89 k-points) on 16 vCPUs (AMD EPYC).", "PBEsol+U DFPT permittivity and Born charges with their ground state (24 atoms, 48 k-points, further k-points of its own for the field's response, spin-polarised): 4.2 min on 16 vCPUs (AMD EPYC).", "Together these used 187 vCPU-hours."]}}